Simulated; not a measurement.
{"series": "SiHCl3* → SiHCl2* + Cl* on δ-Ni₂Si(100)", "what_changes": "the layer that covers the face", "about": "These values are gathered from the members' own records, and the series may have further members that aren't given here. A pair of members is compared in the methods that have both. The methods disagree on it if two put it in opposite orders, each by more than any stated margin, and it's otherwise too close to tell if one is within that margin. Signs are counted likewise. A percentage is null where the mean size is within the margin. Agreement between methods doesn't show that they're right.", "quantities": [{"quantity": "the top above the free molecule, in eV", "methods_and_checks": ["Plane-wave PAW DFT. rev-vdW-DF2 made the structures and vibrations, from starts that learned potentials proposed, and r²SCAN+rVV10, optB88-vdW and RPBE are single points on those structures. optB88-vdW is close kin to rev-vdW-DF2, so their agreement shows little. RPBE has no dispersion, so it binds large fragments too weakly, to the slab and to each other. A star marks what is adsorbed. Energies are electronic, with no zero-point energy unless they say so. PET-MAD ran with D3 dispersion. A covered cell keeps its whole layer, and no barrier to getting through that is counted. Against 15 barriers of small molecules on Ru, Rh, Ir and NiAl, derived from measurements (three are those of functionals that match molecular beams, one of them RPBE), the mean absolute error was 0.41 eV (46% of the mean size) in rev-vdW-DF2, 0.50 (55%) in r²SCAN+rVV10, 0.35 (39%) in optB88-vdW and 0.16 (18%) in RPBE. On average rev-vdW-DF2 put the 7 from the gas 0.56 eV (77%) too low, the 5 splittings on the surface 0.29 eV (31%) too low and the 3 recombinations 0.28 eV (22%) too high. In rev-vdW-DF2, 29 differences between them of over 0.2 eV (0.87 on average) were 58% off, and 86% had the right sign. So rev-vdW-DF2 missed our pass mark (0.2 eV and 25%, with differences under 50% off and 85% right in sign). RPBE met it. Trends between faces are barely tested. No measured case had a halogen, a precursor or a large ligand, or was on Mo or a silicide. That check is of clean faces. Among spectators only two values were checked, water's binding among O on Ru and CO's barrier to burning among O on Rh (with 0.44 of a layer, against the measured 0.5), and the mean absolute error was 0.18 eV (20% of the mean size) in rev-vdW-DF2, 0.33 (37%) in r²SCAN+rVV10, 0.18 (21%) in optB88-vdW and 0.27 (30%) in RPBE. These are too few for a pass."], "members": [{"member": "none", "rev-vdW-DF2": -1.31, "r²SCAN+rVV10": -1.53, "optB88-vdW": -1.24, "RPBE": -0.32}, {"member": "CH2CHCH2*, 3 in the cell, or 2.9 a nm²", "note": "Its own record lists doubts. ", "rev-vdW-DF2": -0.25, "r²SCAN+rVV10": -0.38, "optB88-vdW": -0.23, "RPBE": 1.25}, {"member": "PF3*, 3 in the cell, or 2.9 a nm²", "note": "Its own record lists doubts. ", "rev-vdW-DF2": -0.79, "r²SCAN+rVV10": -0.87, "optB88-vdW": -0.86, "RPBE": 0.69}, {"member": "CO*, 6 in the cell, or 5.7 a nm²", "note": "Its own record lists doubts. ", "r²SCAN+rVV10": -0.32, "optB88-vdW": -0.21, "RPBE": 1.49}, {"member": "Cl*, 6 in the cell, or 5.7 a nm²", "note": "Its own record lists doubts.", "r²SCAN+rVV10": -0.28, "optB88-vdW": -0.07, "RPBE": 1.43}, {"member": "Si*, 14 in the cell, or 13.4 a nm²", "note": "Its own record lists doubts.", "rev-vdW-DF2": 0.02, "r²SCAN+rVV10": 0.04, "optB88-vdW": -0.04, "RPBE": 0.94}, {"member": "Ni*, 24 in the cell, or 22.9 a nm²", "note": "The saddle's mode hardly changes the reacting Si–Cl distance, so it's mainly another motion, such as a turn, a slide or an approach to the slab. Its own record lists doubts.", "rev-vdW-DF2": -0.77, "r²SCAN+rVV10": -0.81, "optB88-vdW": -0.83, "RPBE": 0.4}]}]}